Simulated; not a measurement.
{"formula": "KLiFe2I8", "space_group": "C2/m", "property": "magnetic ground state among collinear orders", "method": {"name": "r²SCAN+U+rVV10 (U = 2.5 eV on Fe)", "program": "dft", "known_error": "On oxides and halides with a U in our tests, it told rightly whether a magnet has a net moment or is an antiferromagnet in 158 of 184, missed measured ordered moments by 0.3 μB on average, and gave an order to 10 of 11 that really have none. Its competing phases and elements may have used any of our builds. Put on one zero, their energies agreed within 0.13 meV per atom in nine of ten, but about one magnetic run in fifty ended in another state."}, "notes": ["The moments are spins alone, and a site's is that within a sphere whose radius is about 0.4 of its atom's shortest bond.", "A label such as I2 counts that element's sites, in the structure's order.", "The values with spin–orbit coupling rest on a further run, with no atom moved and the spins started along c. All the others leave it out.", "In our tests on five chlorides and bromides, the gap in r²SCAN with a U was up to 1.5 eV too narrow.", "With spin–orbit coupling a gap in r²SCAN+U+rVV10 is usually too narrow, so it needn't be nearer the real one than the gap without."], "caution": "Some of these results are doubtful; see the notes after them.", "values": {"magnetic_order": "antiferromagnetic", "kind_of_order_is_decided_in_this_method": true, "net_moment_μB_per_formula_unit": 0.0, "site_moments_μB": {"Fe": [3.83, -3.83], "I2": [0.11, -0.11], "I3": [0.11, -0.11], "I1": [0.12, -0.12]}, "with_spin_orbit": {"sizes_of_spin_moments_μB": {"Fe": 3.81}}, "without_it_on_the_same_k_points": {"sizes_of_spin_moments_μB": {"Fe": 3.83}}, "list_of_orders": [{"order": "the ground state's order (spins opposed in none of the Fe–Fe pairs at 5.40 Å, none at 5.86 Å and all at 6.63 Å)", "energy_meV_per_magnetic_atom": -10.2}, {"order": "spins opposed in none of the Fe–Fe pairs at 5.40 Å, all at 5.86 Å and all at 6.63 Å", "energy_meV_per_magnetic_atom": -9.3}, {"order": "spins opposed in all of the Fe–Fe pairs at 5.40 Å, all at 5.86 Å and all at 6.63 Å", "energy_meV_per_magnetic_atom": -8.6}, {"order": "spins opposed in all of the Fe–Fe pairs at 5.40 Å, none at 5.86 Å and none at 6.63 Å", "energy_meV_per_magnetic_atom": -6.9}, {"order": "parallel spins", "energy_meV_per_magnetic_atom": 0}]}, "structure": {"cell": {"a": 11.728, "b": 8.293, "c": 9.963, "beta": 96.54}, "sites": [["K", "2a", 0, 0, 0], ["Li", "2c", 0, 0, 0.5], ["Fe", "4i", 0.3876, 0, 0.722], ["I", "4i", 0.2487, 0, 0.5071], ["I", "4i", 0.3, 0, 0.9441], ["I", "8j", 0.0199, 0.2509, 0.7183]], "relaxed_in": "r²SCAN+U+rVV10 (U = 2.5 eV on Fe)", "starting_structure": "a calculated one from the Alexandria database"}, "ground_state": {"method": "r²SCAN+U+rVV10", "program": "dft", "energy_above_hull_meV_per_atom": 81}, "notes_on_the_results": {"notes": ["By their coarse meshes of k-points, the list's energies can be several meV off.", "The crystal's relaxation began in space group P-3m1 with 12 atoms in the primitive cell, and didn't keep that symmetry.", "Spins are parallel out to 5.86 Å, and opposed in all of the Fe–Fe pairs at 6.63 Å and in all at 7.18 Å. The spins form alternating (010) layers, 4.1 Å apart.", "This is the lowest state found from 27 collinear starts. The list's distances and energies, per Fe, are from rougher runs with fewer k-points, on one structure close to the final one. With the two compared states relaxed and with the full k-points, this state lies 9.9 meV per Fe below parallel spins. The list leaves out further states, from −2.2 up.", "Parallel spins gain 312 meV per Fe by a distortion that changes the crystal's symmetry, to which an opposed order led, and the comparison allows for that.", "The ground state's band edges weren't searched for again with spin–orbit coupling, so its gap with that may be too wide."]}}